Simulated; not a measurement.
{"series": "Ions by the loss of X from SiClX, in the gas", "what_changes": "the ligand X", "about": "These values are gathered from the members' own records, and the series may have further members that aren't given here. A pair of members is compared in the methods that have both. The methods disagree on it if two put it in opposite orders, each by more than any stated margin, and it's otherwise too close to tell if one is within that margin. Signs are counted likewise. A percentage is null where the mean size is within the margin. Agreement between methods doesn't show that they're right.", "quantities": [{"quantity": "the threshold at 0 K of dissociative attachment, with the electron on what is lost, in eV", "methods_and_checks": ["A threshold is the least energy that an electron has to bring for the parts at rest, with no barrier or resonance calculated, and a negative one means that the step gives out energy. Single points in PySCF, in a triple-zeta basis with diffuse functions (quadruple zeta for CCSD(T)), on ωB97X-D3(BJ) structures, with a shared spin–orbit shift and, unless the value is vertical, zero-point energy. A member may never have been made. Each ion has the lowest form that any start reached. Other isomers weren't searched for, and may lie lower. Thresholds of attachment aren't checked against measurements."], "members": [{"member": "e⁻ + SiCpCl → SiCl + Cp⁻ (X = Cp)", "ωB97M-V": 1.45, "PBE0-D3(BJ)": 1.46, "r²SCAN-D4": 1.38, "B2GP-PLYP-D3(BJ)": 1.39, "CCSD(T)": 1.35}, {"member": "e⁻ + SiHCl → SiCl + H⁻ (X = H)", "ωB97M-V": 2.38, "PBE0-D3(BJ)": 2.36, "r²SCAN-D4": 2.28, "B2GP-PLYP-D3(BJ)": 2.5, "CCSD(T)": 2.38}, {"member": "e⁻ + SiMeCl → SiCl + CH3⁻ (X = Me)", "ωB97M-V": 3.15, "PBE0-D3(BJ)": 3.11, "r²SCAN-D4": 3.02, "B2GP-PLYP-D3(BJ)": 3.09, "CCSD(T)": 3.05}, {"member": "e⁻ + SiEtCl → SiCl + C2H5⁻ (X = Et)", "ωB97M-V": 3.26, "PBE0-D3(BJ)": 3.23, "r²SCAN-D4": 3.12, "B2GP-PLYP-D3(BJ)": 3.22, "CCSD(T)": 3.18}, {"member": "e⁻ + Si(nPr)Cl → SiCl + nPr⁻ (X = nPr, propyl)", "ωB97M-V": 3.1, "PBE0-D3(BJ)": 3.04, "r²SCAN-D4": 2.91, "B2GP-PLYP-D3(BJ)": 3.04, "CCSD(T)": 3.0}, {"member": "e⁻ + Si(CF3)Cl → SiCl + CF3⁻ (X = CF3, trifluoromethyl)", "ωB97M-V": 1.21, "PBE0-D3(BJ)": 1.24, "r²SCAN-D4": 1.17, "B2GP-PLYP-D3(BJ)": 1.18, "CCSD(T)": 1.18}, {"member": "e⁻ + Si(vinyl)Cl → SiCl + C2H3⁻ (X = vinyl, vinyl)", "ωB97M-V": 2.96, "PBE0-D3(BJ)": 2.98, "r²SCAN-D4": 2.89, "B2GP-PLYP-D3(BJ)": 2.99, "CCSD(T)": 2.92}, {"member": "e⁻ + Si(SiH3)Cl → SiCl + SiH3⁻ (X = SiH3, silyl)", "ωB97M-V": 1.03, "PBE0-D3(BJ)": 1.06, "r²SCAN-D4": 0.98, "B2GP-PLYP-D3(BJ)": 1.14, "CCSD(T)": 1.04}, {"member": "e⁻ + Si(SiCl3)Cl → SiCl + SiCl3⁻ (X = SiCl3, trichlorosilyl)", "ωB97M-V": -0.42, "PBE0-D3(BJ)": -0.31, "r²SCAN-D4": -0.35, "B2GP-PLYP-D3(BJ)": -0.31, "CCSD(T)": -0.35}, {"member": "e⁻ + SiFCl → SiCl + F⁻ (X = F)", "ωB97M-V": 3.07, "PBE0-D3(BJ)": 2.91, "r²SCAN-D4": 2.96, "B2GP-PLYP-D3(BJ)": 2.92, "CCSD(T)": 3.0}, {"member": "e⁻ + SiCl2 → SiCl + Cl⁻ (X = Cl)", "ωB97M-V": 0.96, "PBE0-D3(BJ)": 0.88, "r²SCAN-D4": 0.86, "B2GP-PLYP-D3(BJ)": 0.87, "CCSD(T)": 0.89}, {"member": "e⁻ + SiClBr → SiCl + Br⁻ (X = Br)", "ωB97M-V": 0.52, "PBE0-D3(BJ)": 0.47, "r²SCAN-D4": 0.45, "B2GP-PLYP-D3(BJ)": 0.46, "CCSD(T)": 0.42}, {"member": "e⁻ + SiClI → SiCl + I⁻ (X = I)", "ωB97M-V": -0.01, "PBE0-D3(BJ)": 0.01, "r²SCAN-D4": -0.04, "B2GP-PLYP-D3(BJ)": 0.01, "CCSD(T)": -0.08}, {"member": "e⁻ + SiCl(NCO) → SiCl + NCO⁻ (X = NCO, isocyanato)", "ωB97M-V": 1.29, "PBE0-D3(BJ)": 1.26, "r²SCAN-D4": 1.27, "B2GP-PLYP-D3(BJ)": 1.22, "CCSD(T)": 1.14}, {"member": "e⁻ + SiCl(NH2) → SiCl + NH2⁻ (X = NH2, amido)", "ωB97M-V": 3.9, "PBE0-D3(BJ)": 3.84, "r²SCAN-D4": 3.78, "B2GP-PLYP-D3(BJ)": 3.81, "CCSD(T)": 3.77}, {"member": "e⁻ + SiCl(NHMe) → SiCl + NHMe⁻ (X = NHMe, methylamido)", "ωB97M-V": 3.95, "PBE0-D3(BJ)": 3.88, "r²SCAN-D4": 3.82, "B2GP-PLYP-D3(BJ)": 3.91, "CCSD(T)": 3.87}, {"member": "e⁻ + SiCl(NMe2) → SiCl + NMe2⁻ (X = NMe2, dimethylamido)", "ωB97M-V": 3.61, "PBE0-D3(BJ)": 3.5, "r²SCAN-D4": 3.41, "B2GP-PLYP-D3(BJ)": 3.59, "CCSD(T)": 3.58}, {"member": "e⁻ + SiCl(OH) → SiCl + OH⁻ (X = OH, hydroxo)", "ωB97M-V": 3.67, "PBE0-D3(BJ)": 3.55, "r²SCAN-D4": 3.54, "B2GP-PLYP-D3(BJ)": 3.52, "CCSD(T)": 3.53}, {"member": "e⁻ + SiCl(OMe) → SiCl + OCH3⁻ (X = OMe, methoxo)", "ωB97M-V": 3.36, "PBE0-D3(BJ)": 3.18, "r²SCAN-D4": 3.16, "B2GP-PLYP-D3(BJ)": 3.3, "CCSD(T)": 3.3}, {"member": "e⁻ + SiCl(OEt) → SiCl + OEt⁻ (X = OEt, ethoxo)", "ωB97M-V": 3.27, "PBE0-D3(BJ)": 3.09, "r²SCAN-D4": 3.04, "B2GP-PLYP-D3(BJ)": 3.2, "CCSD(T)": 3.19}, {"member": "e⁻ + SiCl(OSiH3) → SiCl + SiH3O⁻ (X = OSiH3, siloxo)", "ωB97M-V": 2.35, "PBE0-D3(BJ)": 2.2, "r²SCAN-D4": 2.15, "B2GP-PLYP-D3(BJ)": 2.32, "CCSD(T)": 2.27}, {"member": "e⁻ + SiCl(SH) → SiCl + SH⁻ (X = SH, sulfanyl)", "ωB97M-V": 1.44, "PBE0-D3(BJ)": 1.44, "r²SCAN-D4": 1.4, "B2GP-PLYP-D3(BJ)": 1.42, "CCSD(T)": 1.37}], "agreement": {"margin": 0.05, "all methods": {"on_each_member's_sign": {"agree": 21, "disagree": 0, "too_close_to_tell": 1}, "on_each_pair's_order": {"agree": 216, "disagree": 2, "too_close_to_tell": 13}}, "PBE0-D3(BJ) against ωB97M-V": {"on_each_member's_sign": {"agree": 21, "disagree": 0, "too_close_to_tell": 1}, "on_each_pair's_order": {"agree": 219, "disagree": 1, "too_close_to_tell": 11}, "mean_difference": -0.0509, "mean_absolute_difference_as_percent_of_the_mean_size": 3.1, "mean_absolute_difference_in_changes_between_members_as_percent_of_their_mean_size": 5.8}, "r²SCAN-D4 against ωB97M-V": {"on_each_member's_sign": {"agree": 21, "disagree": 0, "too_close_to_tell": 1}, "on_each_pair's_order": {"agree": 222, "disagree": 0, "too_close_to_tell": 9}, "mean_difference": -0.105, "mean_absolute_difference_as_percent_of_the_mean_size": 4.8, "mean_absolute_difference_in_changes_between_members_as_percent_of_their_mean_size": 5.5}, "B2GP-PLYP-D3(BJ) against ωB97M-V": {"on_each_member's_sign": {"agree": 21, "disagree": 0, "too_close_to_tell": 1}, "on_each_pair's_order": {"agree": 220, "disagree": 2, "too_close_to_tell": 9}, "mean_difference": -0.0323, "mean_absolute_difference_as_percent_of_the_mean_size": 3.0, "mean_absolute_difference_in_changes_between_members_as_percent_of_their_mean_size": 5.2}, "CCSD(T) against ωB97M-V": {"on_each_member's_sign": {"agree": 21, "disagree": 0, "too_close_to_tell": 1}, "on_each_pair's_order": {"agree": 222, "disagree": 0, "too_close_to_tell": 9}, "mean_difference": -0.0682, "mean_absolute_difference_as_percent_of_the_mean_size": 3.3, "mean_absolute_difference_in_changes_between_members_as_percent_of_their_mean_size": 3.6}}}, {"quantity": "the threshold at 0 K of dissociative ionisation, in eV", "methods_and_checks": ["A threshold is the least energy that an electron has to bring for the parts at rest, with no barrier or resonance calculated, and a negative one means that the step gives out energy. Single points in PySCF, in a triple-zeta basis with diffuse functions (quadruple zeta for CCSD(T)), on ωB97X-D3(BJ) structures, with a shared spin–orbit shift and, unless the value is vertical, zero-point energy. A member may never have been made. Each ion has the lowest form that any start reached. Other isomers weren't searched for, and may lie lower. The check that follows covers only the members that are marked as within it. On 16 measured thresholds of dissociative ionisation (of halomethanes, three hydrides and three carbonyls), ωB97M-V is off by a mean of 0.25 eV (2.1%), which passes the limit of 3% that was set beforehand, as do its trends."], "members": [{"member": "e⁻ + SiCpCl → SiCl⁺ + Cp + 2 e⁻ (X = Cp)", "ωB97M-V": 10.35, "PBE0-D3(BJ)": 10.64, "r²SCAN-D4": 10.55, "B2GP-PLYP-D3(BJ)": 10.5, "CCSD(T)": 10.46}, {"member": "e⁻ + SiHCl → SiCl⁺ + H + 2 e⁻ (X = H)", "ωB97M-V": 10.26, "PBE0-D3(BJ)": 10.39, "r²SCAN-D4": 10.44, "B2GP-PLYP-D3(BJ)": 10.28, "CCSD(T)": 10.4}, {"member": "e⁻ + SiMeCl → SiCl⁺ + CH3 + 2 e⁻ (X = Me)", "ωB97M-V": 10.32, "PBE0-D3(BJ)": 10.49, "r²SCAN-D4": 10.37, "B2GP-PLYP-D3(BJ)": 10.32, "CCSD(T)": 10.41}, {"member": "e⁻ + SiEtCl → SiCl⁺ + C2H5 + 2 e⁻ (X = Et)", "ωB97M-V": 10.13, "PBE0-D3(BJ)": 10.29, "r²SCAN-D4": 10.16, "B2GP-PLYP-D3(BJ)": 10.16, "CCSD(T)": 10.26}, {"member": "e⁻ + Si(nPr)Cl → SiCl⁺ + nPr + 2 e⁻ (X = nPr, propyl)", "ωB97M-V": 10.15, "PBE0-D3(BJ)": 10.31, "r²SCAN-D4": 10.18, "B2GP-PLYP-D3(BJ)": 10.18, "CCSD(T)": 10.28}, {"member": "e⁻ + Si(CF3)Cl → SiCl⁺ + CF3 + 2 e⁻ (X = CF3, trifluoromethyl)", "ωB97M-V": 10.17, "PBE0-D3(BJ)": 10.18, "r²SCAN-D4": 10.16, "B2GP-PLYP-D3(BJ)": 10.11, "CCSD(T)": 10.24}, {"member": "e⁻ + Si(vinyl)Cl → SiCl⁺ + C2H3 + 2 e⁻ (X = vinyl, vinyl)", "ωB97M-V": 10.78, "PBE0-D3(BJ)": 10.95, "r²SCAN-D4": 10.84, "B2GP-PLYP-D3(BJ)": 10.87, "CCSD(T)": 10.89}, {"member": "e⁻ + Si(SiH3)Cl → SiCl⁺ + SiH3 + 2 e⁻ (X = SiH3, silyl)", "ωB97M-V": 9.59, "PBE0-D3(BJ)": 9.82, "r²SCAN-D4": 9.73, "B2GP-PLYP-D3(BJ)": 9.66, "CCSD(T)": 9.72}, {"member": "e⁻ + Si(SiCl3)Cl → SiCl⁺ + SiCl3 + 2 e⁻ (X = SiCl3, trichlorosilyl)", "ωB97M-V": 9.73, "PBE0-D3(BJ)": 9.93, "r²SCAN-D4": 9.82, "B2GP-PLYP-D3(BJ)": 9.81, "CCSD(T)": 9.86}, {"member": "e⁻ + SiFCl → SiCl⁺ + F + 2 e⁻ (X = F)", "ωB97M-V": 13.53, "PBE0-D3(BJ)": 13.57, "r²SCAN-D4": 13.73, "B2GP-PLYP-D3(BJ)": 13.55, "CCSD(T)": 13.64}, {"member": "e⁻ + SiCl2 → SiCl⁺ + Cl + 2 e⁻ (X = Cl)", "ωB97M-V": 11.66, "PBE0-D3(BJ)": 11.85, "r²SCAN-D4": 11.92, "B2GP-PLYP-D3(BJ)": 11.66, "CCSD(T)": 11.71}, {"member": "e⁻ + SiClBr → SiCl⁺ + Br + 2 e⁻ (X = Br)", "ωB97M-V": 10.87, "PBE0-D3(BJ)": 11.18, "r²SCAN-D4": 11.26, "B2GP-PLYP-D3(BJ)": 10.97, "CCSD(T)": 10.98}, {"member": "e⁻ + SiClI → SiCl⁺ + I + 2 e⁻ (X = I)", "ωB97M-V": 10.04, "PBE0-D3(BJ)": 10.42, "r²SCAN-D4": 10.44, "B2GP-PLYP-D3(BJ)": 10.2, "CCSD(T)": 10.16}, {"member": "e⁻ + SiCl(NCO) → SiCl⁺ + NCO + 2 e⁻ (X = NCO, isocyanato)", "ωB97M-V": 11.89, "PBE0-D3(BJ)": 12.11, "r²SCAN-D4": 12.1, "B2GP-PLYP-D3(BJ)": 12.09, "CCSD(T)": 12.02}, {"member": "e⁻ + SiCl(NH2) → SiCl⁺ + NH2 + 2 e⁻ (X = NH2, amido)", "ωB97M-V": 11.69, "PBE0-D3(BJ)": 11.82, "r²SCAN-D4": 11.8, "B2GP-PLYP-D3(BJ)": 11.73, "CCSD(T)": 11.79}, {"member": "e⁻ + SiCl(NHMe) → SiCl⁺ + NHMe + 2 e⁻ (X = NHMe, methylamido)", "ωB97M-V": 11.46, "PBE0-D3(BJ)": 11.59, "r²SCAN-D4": 11.55, "B2GP-PLYP-D3(BJ)": 11.55, "CCSD(T)": 11.61}, {"member": "e⁻ + SiCl(NMe2) → SiCl⁺ + NMe2 + 2 e⁻ (X = NMe2, dimethylamido)", "ωB97M-V": 11.2, "PBE0-D3(BJ)": 11.34, "r²SCAN-D4": 11.29, "B2GP-PLYP-D3(BJ)": 11.33, "CCSD(T)": 11.39}, {"member": "e⁻ + SiCl(OH) → SiCl⁺ + OH + 2 e⁻ (X = OH, hydroxo)", "ωB97M-V": 12.49, "PBE0-D3(BJ)": 12.57, "r²SCAN-D4": 12.63, "B2GP-PLYP-D3(BJ)": 12.54, "CCSD(T)": 12.61}, {"member": "e⁻ + SiCl(OMe) → SiCl⁺ + OCH3 + 2 e⁻ (X = OMe, methoxo)", "ωB97M-V": 11.95, "PBE0-D3(BJ)": 12.0, "r²SCAN-D4": 12.03, "B2GP-PLYP-D3(BJ)": 12.08, "CCSD(T)": 12.14}, {"member": "e⁻ + SiCl(OEt) → SiCl⁺ + OEt + 2 e⁻ (X = OEt, ethoxo)", "note": "OEt keeps 1 imaginary mode, of up to 64i cm⁻¹, which pushing the atoms that way didn't remove.", "ωB97M-V": 11.94, "PBE0-D3(BJ)": 11.99, "r²SCAN-D4": 12.02, "B2GP-PLYP-D3(BJ)": 12.08, "CCSD(T)": 12.15}, {"member": "e⁻ + SiCl(OSiH3) → SiCl⁺ + SiH3O + 2 e⁻ (X = OSiH3, siloxo)", "ωB97M-V": 12.64, "PBE0-D3(BJ)": 12.7, "r²SCAN-D4": 12.71, "B2GP-PLYP-D3(BJ)": 12.8, "CCSD(T)": 12.84}, {"member": "e⁻ + SiCl(SH) → SiCl⁺ + SH + 2 e⁻ (X = SH, sulfanyl)", "ωB97M-V": 10.83, "PBE0-D3(BJ)": 11.07, "r²SCAN-D4": 11.09, "B2GP-PLYP-D3(BJ)": 10.87, "CCSD(T)": 10.92}], "agreement": {"margin": 0.05, "all methods": {"on_each_member's_sign": {"agree": 22, "disagree": 0}, "on_each_pair's_order": {"agree": 214, "disagree": 8, "too_close_to_tell": 9}}, "PBE0-D3(BJ) against ωB97M-V": {"on_each_member's_sign": {"agree": 22, "disagree": 0}, "on_each_pair's_order": {"agree": 217, "disagree": 4, "too_close_to_tell": 10}, "mean_difference": 0.161, "mean_absolute_difference_as_percent_of_the_mean_size": 1.5, "mean_absolute_difference_in_changes_between_members_as_percent_of_their_mean_size": 9.0}, "r²SCAN-D4 against ωB97M-V": {"on_each_member's_sign": {"agree": 22, "disagree": 0}, "on_each_pair's_order": {"agree": 214, "disagree": 6, "too_close_to_tell": 11}, "mean_difference": 0.143, "mean_absolute_difference_as_percent_of_the_mean_size": 1.3, "mean_absolute_difference_in_changes_between_members_as_percent_of_their_mean_size": 10.1}, "B2GP-PLYP-D3(BJ) against ωB97M-V": {"on_each_member's_sign": {"agree": 22, "disagree": 0}, "on_each_pair's_order": {"agree": 217, "disagree": 1, "too_close_to_tell": 13}, "mean_difference": 0.0759, "mean_absolute_difference_as_percent_of_the_mean_size": 0.7, "mean_absolute_difference_in_changes_between_members_as_percent_of_their_mean_size": 6.3}, "CCSD(T) against ωB97M-V": {"on_each_member's_sign": {"agree": 22, "disagree": 0}, "on_each_pair's_order": {"agree": 221, "disagree": 0, "too_close_to_tell": 10}, "mean_difference": 0.128, "mean_absolute_difference_as_percent_of_the_mean_size": 1.2, "mean_absolute_difference_in_changes_between_members_as_percent_of_their_mean_size": 3.8}}}, {"quantity": "the threshold at 0 K of dissociative attachment, with the electron on what remains, in eV", "methods_and_checks": ["A threshold is the least energy that an electron has to bring for the parts at rest, with no barrier or resonance calculated, and a negative one means that the step gives out energy. Single points in PySCF, in a triple-zeta basis with diffuse functions (quadruple zeta for CCSD(T)), on ωB97X-D3(BJ) structures, with a shared spin–orbit shift and, unless the value is vertical, zero-point energy. A member may never have been made. Each ion has the lowest form that any start reached. Other isomers weren't searched for, and may lie lower. Thresholds of attachment aren't checked against measurements."], "members": [{"member": "e⁻ + SiCpCl → SiCl⁻ + Cp (X = Cp)", "ωB97M-V": 2.12, "PBE0-D3(BJ)": 1.89, "r²SCAN-D4": 1.7, "B2GP-PLYP-D3(BJ)": 2.06, "CCSD(T)": 1.93}, {"member": "e⁻ + SiHCl → SiCl⁻ + H (X = H)", "ωB97M-V": 2.03, "PBE0-D3(BJ)": 1.64, "r²SCAN-D4": 1.59, "B2GP-PLYP-D3(BJ)": 1.84, "CCSD(T)": 1.88}, {"member": "e⁻ + SiMeCl → SiCl⁻ + CH3 (X = Me)", "ωB97M-V": 2.09, "PBE0-D3(BJ)": 1.74, "r²SCAN-D4": 1.52, "B2GP-PLYP-D3(BJ)": 1.88, "CCSD(T)": 1.88}, {"member": "e⁻ + SiEtCl → SiCl⁻ + C2H5 (X = Et)", "ωB97M-V": 1.9, "PBE0-D3(BJ)": 1.54, "r²SCAN-D4": 1.32, "B2GP-PLYP-D3(BJ)": 1.72, "CCSD(T)": 1.73}, {"member": "e⁻ + Si(nPr)Cl → SiCl⁻ + nPr (X = nPr, propyl)", "ωB97M-V": 1.92, "PBE0-D3(BJ)": 1.56, "r²SCAN-D4": 1.33, "B2GP-PLYP-D3(BJ)": 1.74, "CCSD(T)": 1.75}, {"member": "e⁻ + Si(CF3)Cl → SiCl⁻ + CF3 (X = CF3, trifluoromethyl)", "ωB97M-V": 1.93, "PBE0-D3(BJ)": 1.44, "r²SCAN-D4": 1.31, "B2GP-PLYP-D3(BJ)": 1.67, "CCSD(T)": 1.72}, {"member": "e⁻ + Si(vinyl)Cl → SiCl⁻ + C2H3 (X = vinyl, vinyl)", "ωB97M-V": 2.55, "PBE0-D3(BJ)": 2.2, "r²SCAN-D4": 1.99, "B2GP-PLYP-D3(BJ)": 2.43, "CCSD(T)": 2.36}, {"member": "e⁻ + Si(SiH3)Cl → SiCl⁻ + SiH3 (X = SiH3, silyl)", "ωB97M-V": 1.36, "PBE0-D3(BJ)": 1.07, "r²SCAN-D4": 0.88, "B2GP-PLYP-D3(BJ)": 1.22, "CCSD(T)": 1.19}, {"member": "e⁻ + Si(SiCl3)Cl → SiCl⁻ + SiCl3 (X = SiCl3, trichlorosilyl)", "ωB97M-V": 1.5, "PBE0-D3(BJ)": 1.18, "r²SCAN-D4": 0.98, "B2GP-PLYP-D3(BJ)": 1.37, "CCSD(T)": 1.34}, {"member": "e⁻ + SiFCl → SiCl⁻ + F (X = F)", "ωB97M-V": 5.3, "PBE0-D3(BJ)": 4.83, "r²SCAN-D4": 4.88, "B2GP-PLYP-D3(BJ)": 5.11, "CCSD(T)": 5.11}, {"member": "e⁻ + SiCl2 → SiCl⁻ + Cl (X = Cl)", "ωB97M-V": 3.43, "PBE0-D3(BJ)": 3.1, "r²SCAN-D4": 3.07, "B2GP-PLYP-D3(BJ)": 3.22, "CCSD(T)": 3.18}, {"member": "e⁻ + SiClBr → SiCl⁻ + Br (X = Br)", "ωB97M-V": 2.64, "PBE0-D3(BJ)": 2.43, "r²SCAN-D4": 2.41, "B2GP-PLYP-D3(BJ)": 2.53, "CCSD(T)": 2.46}, {"member": "e⁻ + SiClI → SiCl⁻ + I (X = I)", "ωB97M-V": 1.81, "PBE0-D3(BJ)": 1.67, "r²SCAN-D4": 1.6, "B2GP-PLYP-D3(BJ)": 1.76, "CCSD(T)": 1.64}, {"member": "e⁻ + SiCl(NCO) → SiCl⁻ + NCO (X = NCO, isocyanato)", "ωB97M-V": 3.66, "PBE0-D3(BJ)": 3.37, "r²SCAN-D4": 3.25, "B2GP-PLYP-D3(BJ)": 3.65, "CCSD(T)": 3.5}, {"member": "e⁻ + SiCl(NH2) → SiCl⁻ + NH2 (X = NH2, amido)", "ωB97M-V": 3.46, "PBE0-D3(BJ)": 3.07, "r²SCAN-D4": 2.95, "B2GP-PLYP-D3(BJ)": 3.29, "CCSD(T)": 3.26}, {"member": "e⁻ + SiCl(NHMe) → SiCl⁻ + NHMe (X = NHMe, methylamido)", "ωB97M-V": 3.23, "PBE0-D3(BJ)": 2.84, "r²SCAN-D4": 2.7, "B2GP-PLYP-D3(BJ)": 3.11, "CCSD(T)": 3.08}, {"member": "e⁻ + SiCl(NMe2) → SiCl⁻ + NMe2 (X = NMe2, dimethylamido)", "ωB97M-V": 2.97, "PBE0-D3(BJ)": 2.6, "r²SCAN-D4": 2.44, "B2GP-PLYP-D3(BJ)": 2.89, "CCSD(T)": 2.87}, {"member": "e⁻ + SiCl(OH) → SiCl⁻ + OH (X = OH, hydroxo)", "ωB97M-V": 4.26, "PBE0-D3(BJ)": 3.82, "r²SCAN-D4": 3.78, "B2GP-PLYP-D3(BJ)": 4.1, "CCSD(T)": 4.08}, {"member": "e⁻ + SiCl(OMe) → SiCl⁻ + OCH3 (X = OMe, methoxo)", "ωB97M-V": 3.71, "PBE0-D3(BJ)": 3.26, "r²SCAN-D4": 3.18, "B2GP-PLYP-D3(BJ)": 3.64, "CCSD(T)": 3.61}, {"member": "e⁻ + SiCl(OEt) → SiCl⁻ + OEt (X = OEt, ethoxo)", "note": "OEt keeps 1 imaginary mode, of up to 64i cm⁻¹, which pushing the atoms that way didn't remove.", "ωB97M-V": 3.7, "PBE0-D3(BJ)": 3.24, "r²SCAN-D4": 3.17, "B2GP-PLYP-D3(BJ)": 3.64, "CCSD(T)": 3.62}, {"member": "e⁻ + SiCl(OSiH3) → SiCl⁻ + SiH3O (X = OSiH3, siloxo)", "ωB97M-V": 4.41, "PBE0-D3(BJ)": 3.96, "r²SCAN-D4": 3.86, "B2GP-PLYP-D3(BJ)": 4.36, "CCSD(T)": 4.31}, {"member": "e⁻ + SiCl(SH) → SiCl⁻ + SH (X = SH, sulfanyl)", "ωB97M-V": 2.6, "PBE0-D3(BJ)": 2.33, "r²SCAN-D4": 2.24, "B2GP-PLYP-D3(BJ)": 2.43, "CCSD(T)": 2.39}], "agreement": {"margin": 0.05, "all methods": {"on_each_member's_sign": {"agree": 22, "disagree": 0}, "on_each_pair's_order": {"agree": 213, "disagree": 8, "too_close_to_tell": 10}}, "PBE0-D3(BJ) against ωB97M-V": {"on_each_member's_sign": {"agree": 22, "disagree": 0}, "on_each_pair's_order": {"agree": 217, "disagree": 3, "too_close_to_tell": 11}, "mean_difference": -0.355, "mean_absolute_difference_as_percent_of_the_mean_size": 12.5, "mean_absolute_difference_in_changes_between_members_as_percent_of_their_mean_size": 8.6}, "r²SCAN-D4 against ωB97M-V": {"on_each_member's_sign": {"agree": 22, "disagree": 0}, "on_each_pair's_order": {"agree": 214, "disagree": 5, "too_close_to_tell": 12}, "mean_difference": -0.474, "mean_absolute_difference_as_percent_of_the_mean_size": 16.7, "mean_absolute_difference_in_changes_between_members_as_percent_of_their_mean_size": 10.0}, "B2GP-PLYP-D3(BJ) against ωB97M-V": {"on_each_member's_sign": {"agree": 22, "disagree": 0}, "on_each_pair's_order": {"agree": 217, "disagree": 1, "too_close_to_tell": 13}, "mean_difference": -0.133, "mean_absolute_difference_as_percent_of_the_mean_size": 4.7, "mean_absolute_difference_in_changes_between_members_as_percent_of_their_mean_size": 6.3}, "CCSD(T) against ωB97M-V": {"on_each_member's_sign": {"agree": 22, "disagree": 0}, "on_each_pair's_order": {"agree": 219, "disagree": 0, "too_close_to_tell": 12}, "mean_difference": -0.168, "mean_absolute_difference_as_percent_of_the_mean_size": 5.9, "mean_absolute_difference_in_changes_between_members_as_percent_of_their_mean_size": 3.9}}}]}